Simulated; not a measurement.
{"material": "α-In₂Se₃-type In₂Te₃ (fourfold side up) on α-In₂Se₃-type In₂Te₃ (fourfold side down), parallel", "series": ["One layer on α-In₂Se₃-type In₂Te₃ (fourfold side down), parallel, on a common lattice: the upper layer changes", "α-In₂Se₃-type In₂Te₃ (fourfold side up) on one layer, parallel, on a common lattice: the lower layer changes", "Bilayers of one compound, of α-In₂Se₃'s type, with a centre of inversion: the compound changes"], "method": "Plane-wave PAW DFT in VASP, with static nuclei and a dipole correction, for a free-standing stack. It's relaxed in r²SCAN+rVV10 at 380 eV and 9×9 k-points, and again in each of rev-vdW-DF2, optB86b-vdW and LDA, on that method's own lattice. The lattice is the lone layer's. HSE06-D3(BJ) gives single points on the r²SCAN+rVV10 structures, at 350 eV and 6×6 k-points. Levels are generalised Kohn–Sham ones, on the mesh and the lines of symmetry, or for HSE06 on its mesh and at the main method's edges and valleys. Spin–orbit coupling is left out unless it's named, and starts with spin were tried in r²SCAN+rVV10. Each layer's type of structure is assumed, and it may never have been made in that form. The whole upper layer is shifted along the cell's long diagonal, and at each shift only its mean place in the plane is held. Each stacking keeps its symmetry, which in the hollows is threefold. Barriers and stresses are read from a Fourier series through those energies and slopes. Real bilayers switch by moving their walls, so the barrier gives no coercive field. The FFT grids are set by hand, so that compared runs share them, and VASP warns wherever one is under its accurate size.", "definitions": "In the eclipsed stacking the facing anions lie over each other, and the hollow ones are a third and two thirds of the cell's long diagonal from it. A stacking's letters are its planes' sites from the bottom, with capitals for the anions and a space between layers. Two layers are parallel if the sites run the same way from the first plane of each to its second. The binding energy is against the layers alone on the same lattice, per area of one interface, and a spacing is between the facing planes of atoms.", "known_errors": ["Against measurements, r²SCAN+rVV10's mean absolute error, as a share of their mean, is 16% for the steps of BN's and four dichalcogenides' parallel stacks of 2 to 6 layers (chiefly Wang et al., arXiv:2108.07659, and Cao et al., arXiv:2407.20303; 14 values, mostly too low; 18% in changes between like cases, with 13 of 16 the right way; mark met); 2.8% for a BN bilayer's steps up to 1.7 GPa (arXiv:2609.30491; 5 values, mostly too high; 13% in changes between like cases, with 10 of 10 the right way; mark met); 6% for the splittings at K between the layers of WSe₂ (2 values; 36% in changes between like cases, with 1 of 1 the right way; mark met); 7% for bilayers' shear modes (10 values, mostly too low; 29% in changes between like cases, with 4 of 4 the right way; mark met); 6% for their breathing modes (7 values, mostly too low; 48% in changes between like cases, with 5 of 5 the right way; mark met); 51% for a shear wall's width in WS₂ (Weston et al., arXiv:1911.12664, who don't define it; 1 value, too high; mark missed); 0.3% for hexagonal layers' lattice constants, against their bulk crystals' (11 values, mostly too high; 2.2% in changes between like cases, with 53 of 53 the right way; mark met); 1.6% for the distances between layers' middles, against their bulk crystals' (13 values, mostly too high; 3.4% in changes between like cases, with 67 of 67 the right way; mark met). The marks are our own, and were set beforehand.", "Barriers and binding energies weren't checked against measurements. In an early sample of these bilayers, the bridge's energy differs from the RPA's by 6% (40 cases, and 30% at worst) in r²SCAN+rVV10, and by 77% (40 cases, mostly above, and 124% at worst) in HSE06-D3(BJ). Neither the RPA nor HSE06-D3(BJ) has its own spacings, on which that energy depends steeply.", "The LDA has no long-range dispersion. Its binding energies in an early sample of bilayers differ from r²SCAN+rVV10's by 34% (144 cases, mostly below, and 50% at worst).", "In an early sample, Quantum ESPRESSO differs from VASP by 7% (47 cases, mostly below, and at worst −9.9 against +1.9 mV) in the step, and 11% (56 cases, mostly below, and 18% at worst) in the bridge's energy. Each such percentage is the sum of the differences' sizes over the sum of the values'. A later case can differ by more than the sample's worst.", "A Janus layer's own step differs between the codes through Quantum ESPRESSO's potentials, which were made for PBE. In one MoSSe layer its step is 11% under VASP's with PseudoDojo's and 5% over with SG15's, while harder potentials move VASP's by under 2%.", "Band edges and gaps weren't checked against measurements. These methods' gaps, HSE06's included, are usually under a free layer's quasiparticle gap.", "Sliding needn't be the easiest way out of a hollow, since a layer of this type can also change into its β form. "], "doubts": ["Some of these results are doubtful; see the notes after them."], "layers_from_the_bottom": [{"layer": "α-In₂Se₃-type In₂Te₃ (fourfold side down)", "structure": "of α-In₂Se₃'s type", "r²SCAN+rVV10": {"own_lattice_constant_A": 4.324, "strain_percent": 0.0, "size_of_its_own_step_V": 1.005}}, {"layer": "α-In₂Se₃-type In₂Te₃ (fourfold side up)", "structure": "of α-In₂Se₃'s type", "r²SCAN+rVV10": {"own_lattice_constant_A": 4.324, "strain_percent": 0.0, "size_of_its_own_step_V": 1.005}}], "symmetry": "The pair has a centre of inversion at every shift, so no stacking has a dipole, and it isn't a sliding ferroelectric.", "lattice_constant_A": {"r²SCAN+rVV10": 4.324, "rev-vdW-DF2": 4.347, "optB86b-vdW": 4.336, "LDA": 4.264}, "binding_energy_in_the_lower_hollow_meV_per_A2": {"r²SCAN+rVV10": 17.0, "LDA": 16.17}, "stackings": {"first hollow": {"sites": "AbBcA BcAaB", "spacing_A": {"r²SCAN+rVV10": 3.169, "rev-vdW-DF2": 2.831, "optB86b-vdW": 2.844, "LDA": 2.663}, "upward_force_left_on_the_upper_layer_eV_per_A_per_cell": {"HSE06-D3(BJ)": -0.164}, "shear_mode_of_rigid_layers_per_cm": {"r²SCAN+rVV10": 12.3, "optB86b-vdW": 15.1, "LDA": 17.6}, "breathing_mode_of_rigid_layers_per_cm": {"r²SCAN+rVV10": 17.1, "rev-vdW-DF2": 18.7, "optB86b-vdW": 18.6, "LDA": 22.0}, "gap_eV": {"r²SCAN+rVV10": 0.826, "LDA": 0.318, "HSE06": 1.071}, "valence_and_conduction_edges_against_the_vacuum_above_eV": {"r²SCAN+rVV10": [-4.74, -3.915], "LDA": [-4.541, -4.222], "HSE06": [-4.879, -3.808]}, "their_places": {"r²SCAN+rVV10": ["0.33 of the way from Γ to M, with 50% and 50% on the layers from the bottom", "Γ, with 50% and 50% on the layers from the bottom"], "rev-vdW-DF2 with spin–orbit coupling": ["Γ, with 50% and 50% on the layers from the bottom", "Γ, with 50% and 50% on the layers from the bottom"], "HSE06": ["0.33 of the way from Γ to M, with 50% and 50% on the layers from the bottom", "Γ, with 50% and 50% on the layers from the bottom"]}}, "second hollow": {"sites": "AbBcA CaBbC", "energy_over_the_first_hollow_meV_per_cell": {"r²SCAN+rVV10": 16.27, "LDA": 56.83, "HSE06-D3(BJ)": 40.69}, "spacing_A": {"r²SCAN+rVV10": 3.319, "rev-vdW-DF2": 3.14, "optB86b-vdW": 3.134, "LDA": 2.996}, "upward_force_left_on_the_upper_layer_eV_per_A_per_cell": {"HSE06-D3(BJ)": -0.149}, "shear_mode_of_rigid_layers_per_cm": {"r²SCAN+rVV10": 10.1, "optB86b-vdW": 10.3, "LDA": 11.0}, "breathing_mode_of_rigid_layers_per_cm": {"r²SCAN+rVV10": 18.3, "rev-vdW-DF2": 19.3, "optB86b-vdW": 19.5, "LDA": 21.8}, "gap_eV": {"r²SCAN+rVV10": 0.748, "LDA": 0.323, "HSE06": 1.073}, "valence_and_conduction_edges_against_the_vacuum_above_eV": {"r²SCAN+rVV10": [-4.743, -3.995], "LDA": [-4.621, -4.298], "HSE06": [-4.885, -3.811]}, "their_places": {"r²SCAN+rVV10": ["0.33 of the way from Γ to M, with 50% and 50% on the layers from the bottom", "M, with 50% and 50% on the layers from the bottom"], "rev-vdW-DF2 with spin–orbit coupling": ["Γ, with 50% and 50% on the layers from the bottom", "Γ, with 50% and 50% on the layers from the bottom"], "HSE06": ["0.33 of the way from Γ to M, with 50% and 50% on the layers from the bottom", "M, with 50% and 50% on the layers from the bottom"]}}, "bridge": {"sites": "midway between the hollows", "energy_over_the_first_hollow_meV_per_cell": {"r²SCAN+rVV10": 33.98, "HSE06-D3(BJ)": 63.63}, "spacing_A": {"r²SCAN+rVV10": 3.388}, "upward_force_left_on_the_upper_layer_eV_per_A_per_cell": {"HSE06-D3(BJ)": -0.143}}, "eclipsed": {"sites": "AbBcA AbCcA", "energy_over_the_first_hollow_meV_per_cell": {"r²SCAN+rVV10": 126.46, "LDA": 177.2, "HSE06-D3(BJ)": 237.51}, "spacing_A": {"r²SCAN+rVV10": 4.196, "rev-vdW-DF2": 4.064, "optB86b-vdW": 4.05, "LDA": 3.976}, "upward_force_left_on_the_upper_layer_eV_per_A_per_cell": {"HSE06-D3(BJ)": -0.099}}}, "sliding_between_the_hollows": {"methods_agree_on_the_lower_hollow": "yes", "barrier_from_the_lower_hollow_meV_per_cell": {"r²SCAN+rVV10": 35.47}, "barrier_from_the_lower_hollow_meV_per_A2": {"r²SCAN+rVV10": 2.19}, "barrier_from_the_higher_hollow_meV_per_cell": {"r²SCAN+rVV10": 19.19}, "largest_shear_stress_out_of_the_lower_hollow_MPa": {"r²SCAN+rVV10": 396.0}}, "r²SCAN+rVV10_along_the_long_diagonal": {"shift_from_the_eclipsed_stacking_A": [0.0, 1.248, 2.497, 3.121, 3.745, 4.369, 4.993, 6.241], "energy_meV_per_cell": [126.46, 61.42, 0.0, 13.18, 33.98, 28.2, 16.27, 77.76], "spacing_A": [4.196, 3.345, 3.169, 3.223, 3.388, 3.381, 3.319, 3.636]}, "r²SCAN+rVV10_structure_in_the_first_hollow": {"cell_A": [[3.7448, -2.1621, 0.0], [3.7448, 2.1621, 0.0], [0.0, 0.0, 32.0]], "fractional_positions": {"Te": "0.0000 0.0000 0.2206; 0.3333 0.3333 0.3483; 0.0000 0.0000 0.4505; 0.3333 0.3333 0.5495; 0.0000 0.0000 0.6517; 0.3333 0.3333 0.7794", "In": "0.3333 0.3333 0.2632; 0.6667 0.6667 0.4045; 0.6667 0.6667 0.5955; 0.0000 0.0000 0.7368"}}, "notes_on_the_results": {"doubts": ["A layer's own planes slip into another stacking at these shifts from the eclipsed one, with these energies a cell over the first hollow: in optB86b-vdW at 3.8 Å (+30 meV); in LDA at 3.7 Å (+35 meV). Holding its mean place shears it, which can set that off. Those points are left out below, and where one lies between the hollows no barrier, stress or wall is given. In the hollows the layers may keep their form only by symmetry.", "In rev-vdW-DF2 a layer's own planes begin to slip between the hollows, and may give way between the sampled shifts, so no barrier, stress or wall is given."]}, "run_times": ["r²SCAN+rVV10 relaxation in VASP, 3 runs (5 atoms): 178 to 259 s each on 8 vCPUs (AMD EPYC, Intel Xeon).", "r²SCAN+rVV10 relaxation in VASP, 8 runs (10 atoms): 390 to 1,913 s each on 16 vCPUs (AMD EPYC).", "r²SCAN+rVV10 single point and bands in VASP, 2 runs (10 atoms): 235 s each on 32 vCPUs (AMD EPYC, Intel Xeon).", "r²SCAN+rVV10 single points in VASP, 2 runs (10 atoms): 633 to 2,061 s each on 16 vCPUs (AMD EPYC).", "rev-vdW-DF2 relaxation in VASP, 5 runs (5 to 10 atoms): 77 to 497 s each on 8 vCPUs (AMD EPYC, Intel Xeon).", "rev-vdW-DF2 relaxation in VASP, 5 runs (10 atoms): 549 to 1,892 s each on 16 vCPUs (AMD EPYC, Intel Xeon).", "rev-vdW-DF2 single point and bands in VASP, 2 runs (10 atoms): 174 to 293 s each on 16 vCPUs (AMD EPYC).", "rev-vdW-DF2 single point and bands with spin–orbit coupling in VASP, 2 runs (10 atoms): 487 to 509 s each on 32 vCPUs (Intel Xeon).", "rev-vdW-DF2 single points in VASP, 2 runs (10 atoms): 481 to 579 s each on 8 vCPUs (AMD EPYC).", "optB86b-vdW relaxation in VASP, 5 runs (5 to 10 atoms): 74 to 581 s each on 8 vCPUs (AMD EPYC).", "optB86b-vdW relaxation in VASP, 6 runs (10 atoms): 575 to 1,966 s each on 16 vCPUs (AMD EPYC, Intel Xeon).", "optB86b-vdW single point and bands in VASP, 2 runs (10 atoms): 193 to 224 s each on 16 vCPUs (AMD EPYC).", "optB86b-vdW single points in VASP, 2 runs (10 atoms): 682 to 687 s each on 8 vCPUs (AMD EPYC, Intel Xeon).", "LDA relaxation in VASP, 5 runs (5 to 10 atoms): 50 to 280 s each on 8 vCPUs (AMD EPYC, Intel Xeon).", "LDA relaxation in VASP, 5 runs (10 atoms): 441 to 1,527 s each on 16 vCPUs (AMD EPYC).", "LDA single point and bands in VASP, 2 runs (10 atoms): 132 to 199 s each on 16 vCPUs (AMD EPYC, Intel Xeon).", "LDA single points in VASP, 2 runs (10 atoms): 555 to 786 s each on 8 vCPUs (AMD EPYC).", "HSE06-D3(BJ) single point in VASP, 4 runs (10 atoms): 1,324 to 2,656 s each on 32 vCPUs (AMD EPYC).", "r²SCAN+rVV10 single points with spin in VASP, 2 runs (10 atoms): 718 to 737 s each on 16 vCPUs (Intel Xeon).", "r²SCAN+rVV10 single points of the layers, together and alone, in VASP, 2 runs (10 atoms): 333 to 406 s each on 16 vCPUs (AMD EPYC).", "r²SCAN+rVV10 relaxation in VASP (10 atoms): 1,256 s on 32 vCPUs (Intel Xeon)."]}